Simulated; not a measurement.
{"formula": "FeIn2SbO7", "space_group": "Imma", "property": "infrared spectrum", "method": {"name": "r²SCAN+U (U = 2.5 eV on Fe), from the harmonic vibrations at Γ and the Born charges, with those charges from Berry phases, and with the electronic permittivity in HSE06", "program": "dft", "known_error": "In our tests of r²SCAN on 200 measured infrared and Raman lines of 41 crystals, half of the frequencies were within 1.6% and nine in ten within 7%, soft ones worst, but no intensity was compared with a measurement; none of those tests was on a magnet."}, "notes": ["In our tests HSE06's electronic permittivity was 5% below the measured one in MnO, and 7 to 25% below PBEsol+U's in four oxides.", "By symmetry, the optical modes are 6Ag + 3B1g + 6B2g + 6B3g, seen in Raman spectra alone; 13B1u + 11B2u + 11B3u, seen in infrared spectra alone; and 7Au, seen in neither.", "Only a few kinds of bond are examined in naming a mode's motion, so it may also stretch others.", "The lines are at their harmonic, transverse frequencies. Stability away from Γ wasn't calculated. Intensities are areas, averaged over directions and for a mole of the formula as it's written. A relative one has the largest as 100, and is null where symmetry forbids the line. Brackets give the direction of the field that is absorbed. Only the main shares of the kinetic energy are given.", "The values leave out spin–orbit coupling.", "The remaining notes are on the crystal's structure and ground state.", "In our tests on oxides, the gap in r²SCAN with a U missed measured ones by 0.5 eV on average, and was about as often too wide as too narrow.", "r²SCAN+U can choose the wrong magnetic order, or give one to a crystal that really has none."], "caution": "Some of these results are doubtful; see the notes after them.", "values": {"infrared_active_lines": 35, "strongest_line_cm-1": 398, "its_intensity_km_per_mol": 1200, "total_intensity_km_per_mol": 8967, "highest_polar_longitudinal_frequency_cm-1": 864, "lines": [{"frequency_cm-1": 47, "symmetry": "Au", "relative_intensity": null, "raman_active": false, "kinetic_energy": "In 99%"}, {"frequency_cm-1": 53, "symmetry": "B3u (∥ a)", "relative_intensity": 0, "raman_active": false, "kinetic_energy": "In 99%"}, {"frequency_cm-1": 58, "symmetry": "B2u (∥ b)", "relative_intensity": 0, "raman_active": false, "kinetic_energy": "In 99%"}, {"frequency_cm-1": 84, "symmetry": "B1u (∥ c)", "relative_intensity": 14, "raman_active": false, "kinetic_energy": "In 62%, Sb 20%"}, {"frequency_cm-1": 94, "symmetry": "B3u (∥ a)", "relative_intensity": 27, "raman_active": false, "kinetic_energy": "In 53%, O 25%"}, {"frequency_cm-1": 101, "symmetry": "B2u (∥ b)", "relative_intensity": 16, "raman_active": false, "kinetic_energy": "In 52%, Sb 35%"}, {"frequency_cm-1": 101, "symmetry": "Au", "relative_intensity": null, "raman_active": false, "kinetic_energy": "In 88%"}, {"frequency_cm-1": 105, "symmetry": "B1u (∥ c)", "relative_intensity": 4, "raman_active": false, "kinetic_energy": "In 72%"}, {"frequency_cm-1": 111, "symmetry": "B2g", "relative_intensity": null, "raman_active": true, "kinetic_energy": "O 100%"}, {"frequency_cm-1": 137, "symmetry": "B1u (∥ c)", "relative_intensity": 7, "raman_active": false, "kinetic_energy": "In 84%"}, {"frequency_cm-1": 142, "symmetry": "B3u (∥ a)", "relative_intensity": 7, "raman_active": false, "kinetic_energy": "In 78%"}, {"frequency_cm-1": 142, "symmetry": "B2u (∥ b)", "relative_intensity": 2, "raman_active": false, "kinetic_energy": "In 89%"}, {"frequency_cm-1": 159, "symmetry": "B1g", "relative_intensity": null, "raman_active": true, "kinetic_energy": "O 100%"}, {"frequency_cm-1": 161, "symmetry": "Au", "relative_intensity": null, "raman_active": false, "kinetic_energy": "Sb 60%, O 33%"}, {"frequency_cm-1": 161, "symmetry": "B3u (∥ a)", "relative_intensity": 9, "raman_active": false, "kinetic_energy": "Fe 68%, Sb 18%"}, {"frequency_cm-1": 181, "symmetry": "B2u (∥ b)", "relative_intensity": 4, "raman_active": false, "kinetic_energy": "Sb 70%, Fe 17%"}, {"frequency_cm-1": 193, "symmetry": "B1u (∥ c)", "relative_intensity": 0, "raman_active": false, "kinetic_energy": "O 47%, Sb 24%, Fe 22%"}, {"frequency_cm-1": 194, "symmetry": "B2g", "relative_intensity": null, "raman_active": true, "kinetic_energy": "O 100%"}, {"frequency_cm-1": 205, "symmetry": "Au", "relative_intensity": null, "raman_active": false, "kinetic_energy": "Fe 62%, O 31%"}, {"frequency_cm-1": 212, "symmetry": "B1u (∥ c)", "relative_intensity": 11, "raman_active": false, "kinetic_energy": "O 43%, Fe 40%"}, {"frequency_cm-1": 213, "symmetry": "B3u (∥ a)", "relative_intensity": 18, "raman_active": false, "kinetic_energy": "O 50%, Fe 47%"}, {"frequency_cm-1": 228, "symmetry": "B2u (∥ b)", "relative_intensity": 16, "raman_active": false, "kinetic_energy": "O 46%, Sb 31%, Fe 21%"}, {"frequency_cm-1": 230, "symmetry": "B3g", "relative_intensity": null, "raman_active": true, "kinetic_energy": "O 100%"}, {"frequency_cm-1": 245, "symmetry": "B3u (∥ a)", "relative_intensity": 16, "raman_active": false, "kinetic_energy": "O 60%, Fe 28%"}, {"frequency_cm-1": 251, "symmetry": "B1u (∥ c)", "relative_intensity": 24, "raman_active": false, "kinetic_energy": "In 40%, O 32%, Sb 20%"}, {"frequency_cm-1": 251, "symmetry": "Ag", "relative_intensity": null, "raman_active": true, "kinetic_energy": "O 100%"}, {"frequency_cm-1": 269, "symmetry": "B1u (∥ c)", "relative_intensity": 21, "raman_active": false, "kinetic_energy": "In 50%, O 47%"}, {"frequency_cm-1": 282, "symmetry": "Ag", "relative_intensity": null, "raman_active": true, "kinetic_energy": "O 100%"}, {"frequency_cm-1": 291, "symmetry": "B2u (∥ b)", "relative_intensity": 53, "raman_active": false, "kinetic_energy": "O 89%"}, {"frequency_cm-1": 295, "symmetry": "B3g", "relative_intensity": null, "raman_active": true, "kinetic_energy": "O 100%"}, {"frequency_cm-1": 310, "symmetry": "B1g", "relative_intensity": null, "raman_active": true, "kinetic_energy": "O 100%"}, {"frequency_cm-1": 313, "symmetry": "B1u (∥ c)", "relative_intensity": 2, "raman_active": false, "kinetic_energy": "Fe 39%, Sb 36%, O 21%"}, {"frequency_cm-1": 315, "symmetry": "B3u (∥ a)", "relative_intensity": 13, "raman_active": false, "kinetic_energy": "O 92%"}, {"frequency_cm-1": 337, "symmetry": "Au", "relative_intensity": null, "raman_active": false, "kinetic_energy": "O 95%"}, {"frequency_cm-1": 341, "symmetry": "B1u (∥ c)", "relative_intensity": 79, "raman_active": false, "kinetic_energy": "Fe 52%, O 30%", "motion": "stretches Fe–O"}, {"frequency_cm-1": 350, "symmetry": "B2u (∥ b)", "relative_intensity": 11, "raman_active": false, "kinetic_energy": "O 84%"}, {"frequency_cm-1": 354, "symmetry": "B3g", "relative_intensity": null, "raman_active": true, "kinetic_energy": "O 100%"}, {"frequency_cm-1": 357, "symmetry": "B2u (∥ b)", "relative_intensity": 82, "raman_active": false, "kinetic_energy": "O 62%, Fe 18%"}, {"frequency_cm-1": 392, "symmetry": "Ag", "relative_intensity": null, "raman_active": true, "kinetic_energy": "O 100%"}, {"frequency_cm-1": 398, "symmetry": "B3u (∥ a)", "relative_intensity": 100, "raman_active": false, "kinetic_energy": "O 53%, Sb 30%"}, {"frequency_cm-1": 403, "symmetry": "B2g", "relative_intensity": null, "raman_active": true, "kinetic_energy": "O 100%"}, {"frequency_cm-1": 429, "symmetry": "B1u (∥ c)", "relative_intensity": 0, "raman_active": false, "kinetic_energy": "O 95%"}, {"frequency_cm-1": 434, "symmetry": "Au", "relative_intensity": null, "raman_active": false, "kinetic_energy": "O 45%, Fe 27%, Sb 23%", "motion": "stretches Fe–O"}, {"frequency_cm-1": 440, "symmetry": "B2u (∥ b)", "relative_intensity": 21, "raman_active": false, "kinetic_energy": "O 81%"}, {"frequency_cm-1": 453, "symmetry": "B1u (∥ c)", "relative_intensity": 22, "raman_active": false, "kinetic_energy": "O 66%, Sb 24%"}, {"frequency_cm-1": 479, "symmetry": "B3g", "relative_intensity": null, "raman_active": true, "kinetic_energy": "O 100%"}, {"frequency_cm-1": 485, "symmetry": "Ag", "relative_intensity": null, "raman_active": true, "kinetic_energy": "O 100%"}, {"frequency_cm-1": 488, "symmetry": "B2g", "relative_intensity": null, "raman_active": true, "kinetic_energy": "O 100%", "motion": "stretches Fe–O"}, {"frequency_cm-1": 498, "symmetry": "B3u (∥ a)", "relative_intensity": 9, "raman_active": false, "kinetic_energy": "O 95%", "motion": "stretches Fe–O"}, {"frequency_cm-1": 505, "symmetry": "B1u (∥ c)", "relative_intensity": 6, "raman_active": false, "kinetic_energy": "O 76%, Sb 20%"}, {"frequency_cm-1": 515, "symmetry": "Ag", "relative_intensity": null, "raman_active": true, "kinetic_energy": "O 100%"}, {"frequency_cm-1": 538, "symmetry": "B3u (∥ a)", "relative_intensity": 19, "raman_active": false, "kinetic_energy": "O 92%"}, {"frequency_cm-1": 549, "symmetry": "B2g", "relative_intensity": null, "raman_active": true, "kinetic_energy": "O 100%"}, {"frequency_cm-1": 604, "symmetry": "B1g", "relative_intensity": null, "raman_active": true, "kinetic_energy": "O 100%", "motion": "stretches Sb–O and Fe–O"}, {"frequency_cm-1": 649, "symmetry": "B3g", "relative_intensity": null, "raman_active": true, "kinetic_energy": "O 100%", "motion": "stretches Sb–O"}, {"frequency_cm-1": 656, "symmetry": "B1u (∥ c)", "relative_intensity": 55, "raman_active": false, "kinetic_energy": "O 93%", "motion": "stretches Sb–O"}, {"frequency_cm-1": 696, "symmetry": "B2u (∥ b)", "relative_intensity": 32, "raman_active": false, "kinetic_energy": "O 93%", "motion": "stretches Sb–O"}, {"frequency_cm-1": 700, "symmetry": "B3u (∥ a)", "relative_intensity": 27, "raman_active": false, "kinetic_energy": "O 94%", "motion": "stretches Sb–O and Fe–O"}, {"frequency_cm-1": 742, "symmetry": "B2g", "relative_intensity": null, "raman_active": true, "kinetic_energy": "O 100%", "motion": "stretches Sb–O and Fe–O"}, {"frequency_cm-1": 747, "symmetry": "Au", "relative_intensity": null, "raman_active": false, "kinetic_energy": "O 94%", "motion": "stretches Sb–O"}, {"frequency_cm-1": 787, "symmetry": "Ag", "relative_intensity": null, "raman_active": true, "kinetic_energy": "O 100%", "motion": "stretches Sb–O and Fe–O"}, {"frequency_cm-1": 844, "symmetry": "B2u (∥ b)", "relative_intensity": 18, "raman_active": false, "kinetic_energy": "O 95%", "motion": "stretches Sb–O"}, {"frequency_cm-1": 866, "symmetry": "B3g", "relative_intensity": null, "raman_active": true, "kinetic_energy": "O 100%", "motion": "stretches Sb–O"}]}, "structure": {"cell": {"a": 7.099, "b": 7.174, "c": 10.047}, "sites": [["Fe", "4c", 0.25, 0.25, 0.25], ["In", "4a", 0, 0, 0], ["In", "4d", 0.25, 0.25, 0.75], ["Sb", "4b", 0, 0, 0.5], ["O", "4e", 0, 0.25, 0.1502], ["O", "4e", 0, 0.25, 0.576], ["O", "4e", 0, 0.25, 0.8678], ["O", "16j", 0.2051, 0.0322, 0.372]], "relaxed_in": "r²SCAN+U (U = 2.5 eV on Fe)", "starting_structure": "a calculated one from the Alexandria database"}, "ground_state": {"method": "r²SCAN+U", "program": "dft", "energy_above_hull_meV_per_atom": 84, "magnetic_order": "antiferromagnetic"}, "notes_on_the_results": {"notes": ["The second strongest line, at 357 cm⁻¹, is 82% as strong as the strongest, so a small error could make them change places.", "The Born charges, as means over directions and each element's atoms, are 3.81 for Fe, 3.65 for In, 4.89 for Sb and −2.29 for O. A line's dipole needn't follow from the mean Born charges, since their principal values run from 3.03 to 4.37 for Fe and from −3.12 to −1.76 for O."]}, "run_times": {"this_property": ["r²SCAN+U finite-difference Γ-point phonons with their ground state (22 atoms, 108 k-points, spin-polarised): 18 min on 16 vCPUs (Intel Xeon).", "r²SCAN+U single point with Berry-phase polarisation, 24 runs (22 atoms, 6×6×6 k-mesh, spin-polarised): 31 s to 5.6 min each on 16 vCPUs, summing to 32 min.", "HSE06 single point (22 atoms, 3×3×3 k-mesh, spin-polarised): 48 s on 16 vCPUs (Intel Xeon).", "HSE06 DFPT permittivity and Born charges with their ground state (22 atoms, 3×3×3 k-mesh, further k-points of its own for the field's response, spin-polarised): 18 min on 32 vCPUs (Intel Xeon).", "Together these used 23 vCPU-hours."]}}